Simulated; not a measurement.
{"formula": "CoAlW2O8", "space_group": "P-1", "property": "altermagnetism and spin splitting", "method": {"name": "r²SCAN+U (U = 2.3 eV on Co and 3 eV on W)", "program": "dft", "known_error": "Its classing of a given order agreed with a second analysis for all 137 antiferromagnets in our tests, so it is as sure as the calculated order and structure."}, "notes": ["These values belong to the calculated collinear order, which may well not be the real one, and another order would have others.", "The values leave out spin–orbit coupling.", "The remaining notes are on the crystal's structure and ground state.", "The gap in r²SCAN+U may be too narrow, but a U on Mo or W can also open a gap in a crystal that is really a metal.", "The magnetic orders were compared without spin–orbit coupling, which is strong on W, and can change which is lowest.", "r²SCAN+U can choose the wrong magnetic order, or give one to a crystal that really has none."], "caution": "The crystal's structure or ground state is in some doubt; see the notes after the results.", "structure": {"cell": {"a": 4.993, "b": 5.557, "c": 9.071, "alpha": 90.46, "beta": 89.26, "gamma": 89.06}, "sites": [["Co", "2i", 0.2441, 0.1468, 0.2602], ["Al", "2i", 0.2549, 0.1577, 0.7409], ["W", "2i", 0.2446, 0.6777, 0.9969], ["W", "2i", 0.2444, 0.6625, 0.4962], ["O", "2i", 0.0641, 0.384, 0.1108], ["O", "2i", 0.0696, 0.8604, 0.1352], ["O", "2i", 0.0837, 0.3799, 0.6235], ["O", "2i", 0.1208, 0.8888, 0.6328], ["O", "2i", 0.3843, 0.8955, 0.8745], ["O", "2i", 0.4102, 0.3839, 0.3923], ["O", "2i", 0.4246, 0.3835, 0.8906], ["O", "2i", 0.425, 0.8665, 0.356]], "relaxed_in": "r²SCAN+U (U = 2.3 eV on Co and 3 eV on W)", "starting_structure": "a calculated one from the Materials Project"}, "values": {"is_altermagnet": false, "largest_spin_moment_within_a_sphere_μB": 2.52}, "ground_state": {"method": "r²SCAN+U", "program": "dft", "energy_above_hull_meV_per_atom": 52, "magnetic_order": "antiferromagnetic"}, "notes_on_the_results": {"notes": ["In the calculated order, spins are opposed in all of the W2–W2 pairs at 3.06 Å and in none at 3.10 Å. An element's sites are numbered as they come in the structure. The real crystal's pattern can be another.", "It isn't an altermagnet, since a translation takes one spin's atoms to the other's, which makes the two spins' bands the same at every k-point. None of the orders that were searched is one.", "The remaining notes are on the crystal's structure and ground state.", "A U works against bonds between atoms of Mo or W, and favours moments in their place. In this crystal, atoms of Mo or W have moments, and their polyhedra share edges or faces. Not all such neighbours really bond. But if these do, their moments, their couplings and the gap may be false, and a form with shorter bonds may be more stable. An oxide may also seem much more stable than it is: of 36 with such moments, the U lowered the energy above the hull in 28, and by over 100 meV per atom in 11."]}}